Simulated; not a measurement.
{"formula": "SrRuF6", "space_group": "R-3m", "property": "band gap and magnetic moments under pressure", "method": {"name": "r²SCAN, from cells of slightly less and more volume with the shape and atoms relaxed, at 0 K", "program": "dft", "known_error": "In our tests of r²SCAN on nine mostly stiff crystals without moments, the gap's dE/d ln V was on average 1.0 eV from the measured one and its dE/dP 7 meV per GPa, though a soft crystal's error per GPa can be many times that, and those tests say nothing of a magnet's slopes."}, "notes": ["The remaining notes are on the crystal's structure and ground state.", "r²SCAN can choose the wrong magnetic order, or give one to a crystal that really has none."], "caution": "Some of these results are doubtful; see the notes after them.", "structure": {"cell": {"a": 7.235, "c": 7.005}, "sites": [["Sr", "3a", 0, 0, 0], ["Ru", "3b", 0, 0, 0.5], ["F", "18h", 0.1209, 0.8791, 0.6683]], "relaxed_in": "r²SCAN", "starting_structure": "a calculated one from the Alexandria database"}, "values": {"gap_slope_with_pressure_meV_per_GPa": -4.5, "gap_slope_with_log_volume_eV": 0.3, "least_direct_gap_slope_with_log_volume_eV": 0.29, "log_moment_slope_with_log_volume": 0.04, "hydrostatic_bulk_modulus_GPa": 66.4}, "ground_state": {"method": "r²SCAN", "program": "dft", "energy_above_hull_meV_per_atom": 0, "band_gap_eV": 0.66, "magnetic_order": "antiferromagnetic"}, "notes_on_the_results": {"notes": ["With 2% less and more volume (steps of 0.02 in ln V), and the shape and atoms relaxed, in the same magnetic order, the pressure changes by +1.42 and −1.24 GPa, which is a bulk modulus of 66.4 GPa. Each 1% of volume changes a by 0.36% and c by 0.28%.", "The r²SCAN gap changes by −6 meV when squeezed and by +6 meV when stretched, so dE/d ln V is 0.30 eV and dE/dP is −4.5 meV per GPa.", "The least direct gap changes by −6 meV when squeezed and by +6 meV when stretched, so its dE/d ln V is 0.29 eV and its dE/dP is −4.4 meV per GPa.", "The integral of the spin density's size, which is 0.26 μB per atom, changes by −0.08% when squeezed and by +0.07% when stretched, so d ln m/d ln V is 0.04.", "Its elastic constants didn't settle whether the structure is mechanically stable, and these results are for it with its symmetry kept.", "A slope of under 1 eV in the volume is within the method's error, so even its sign is unsure.", "The remaining notes are on the crystal's structure and ground state.", "In its magnetic order, a distortion strains the crystal by up to 2.2% and shifts atoms by up to 0.03 Å, which is averaged out in the structure that is given.", "Without a U, the gap in r²SCAN of a compound with moments on an open d shell can be several times too narrow.", "The ground state leaves out spin–orbit coupling, which is strong on Ru, and can change or remove the moments, and with them the order and any gap."]}, "run_times": {"this_property": ["r²SCAN relaxation in a fixed cell, 9 runs (16 atoms, 192 k-points, spin-polarised): from 25 s (1 step) to 56 s (5 steps) on 16 vCPUs (Intel Xeon), summing to 6.1 min.", "r²SCAN single point with band energies, 3 runs (16 atoms, 192 k-points, spin-polarised): from 20 s (bands at 52 k-points) to 25 s (bands at 75 k-points) on 16 vCPUs (Intel Xeon), summing to 66 s.", "Together these used 1.9 vCPU-hours."]}}